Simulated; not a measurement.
{"material": "amorphous As₄₄Ge₁₆P₇Se₃₃", "nominal_atomic_percent": {"As": 44.0, "Ge": 16.0, "P": 7.0, "Se": 33.0}, "how_its_cells_were_made": "A learned potential (a NEP) cooled 6 melts of about 100 atoms (starting temperature 1200 K) at 0.7 K/ps, under 0.3 GPa, and another, PET-MAD, annealed them. VASP, in r²SCAN+rVV10 without spin, then relaxed each glass's atoms and volume at 0 K. The melts were cooled under a load, which was chosen to bring six trial glasses near their measured densities. So fast a quench leaves more disorder than a real glass has, and the composition may really crystallise or unmix.", "cell": "Number 1 of 6. One cell's values scatter about the glass's.", "atoms_in_the_cell": {"As": 43, "Ge": 16, "P": 7, "Se": 32}, "structure": {"method": "A learned potential's quench, last relaxed in r²SCAN+rVV10 by our DFT code.", "cubic_cell_side_angstrom": 13.932, "positions_angstrom": {"As": [[5.61, 10.59, 0.74], [2.35, 10.91, 2.98], [8.59, 5.67, 7.46], [0.09, 13.37, 6.57], [11.9, 13.19, 5.28], [3.83, 12.61, 2.01], [11.88, 4.5, 11.59], [11.09, 0.1, 10.83], [3.89, 8.25, 6.63], [6.48, 9.14, 9.28], [4.49, 2.19, 0.23], [2.93, 2.6, 2.13], [12.08, 1.74, 5.46], [5.08, 6.21, 7.37], [13.3, 1.47, 7.7], [13.05, 11.67, 11.93], [5.52, 4.48, 0.02], [3.62, 2.97, 6.19], [11.35, 6.08, 13.42], [0.77, 4.18, 9.81], [12.75, 2.49, 12.87], [0.4, 8.27, 1.05], [6.57, 3.03, 3.97], [0.44, 11.94, 8.53], [8.79, 11.63, 4.28], [1.54, 13.26, 3.68], [10.08, 13.07, 6.96], [8.54, 8.41, 2.33], [7.06, 8.54, 0.31], [7.14, 9.91, 3.74], [11.65, 4.25, 1.16], [12.13, 10.85, 8.54], [13.74, 1.97, 10.63], [3.94, 13.35, 4.35], [12.35, 8.52, 2.59], [2.44, 8.97, 8.56], [1.46, 10.53, 0.71], [0.26, 5.44, 11.86], [8.52, 0.87, 6.1], [1.15, 3.3, 6.04], [10.72, 5.77, 2.87], [10.53, 9.12, 0.96], [10.96, 11.54, 10.63]], "Ge": [[3.57, 9.32, 0.23], [12.89, 8.83, 9.73], [4.91, 10.02, 10.98], [11.02, 11.38, 1.68], [4.46, 13.08, 12.11], [11.12, 0.73, 8.48], [8.23, 2.12, 9.52], [7.72, 1.82, 2.15], [6.28, 4.91, 2.34], [7.23, 8.92, 6.03], [12.29, 5.2, 6.43], [10.14, 7.59, 7.6], [4.31, 1.86, 4.04], [3.38, 1.72, 9.8], [3.56, 7.29, 1.67], [8.62, 5.31, 1.61]], "P": [[6.99, 6.55, 6.03], [5.77, 6.9, 9.48], [6.25, 11.22, 12.53], [7.75, 5.96, 9.67], [0.74, 3.7, 13.42], [5.46, 9.86, 7.29], [8.99, 12.49, 2.09]], "Se": [[0.66, 5.52, 5.46], [1.71, 0.6, 11.1], [3.16, 4.04, 10.1], [9.73, 0.6, 2.75], [6.74, 3.91, 10.11], [1.64, 7.57, 3.0], [8.92, 0.89, 11.48], [3.56, 11.81, 10.21], [7.09, 13.15, 5.01], [7.11, 0.61, 8.07], [8.54, 3.2, 0.43], [0.13, 2.11, 4.14], [3.19, 0.97, 7.51], [8.19, 9.92, 12.61], [10.64, 4.23, 4.64], [10.95, 7.45, 9.88], [1.86, 0.52, 1.46], [3.32, 5.47, 0.15], [0.6, 7.4, 8.75], [10.15, 2.91, 8.42], [6.18, 0.54, 0.86], [3.82, 8.23, 12.07], [5.2, 6.79, 3.33], [12.31, 12.64, 0.1], [5.39, 1.06, 10.87], [8.88, 6.33, 13.35], [11.8, 7.56, 5.97], [1.47, 10.46, 6.95], [9.15, 9.71, 7.18], [0.04, 4.76, 1.41], [13.49, 9.3, 12.04], [12.41, 10.78, 3.55]]}}, "density": {"method": "The volume that VASP's r²SCAN+rVV10 gave after the learned potential's quench.", "known_error": "It was about 4% under the measured density in 32 chalcogenide glasses and films.", "g_per_cm3": 4.38}, "thermal_conductivity": {"method": "Calculated by the harmonic theory of Allen and Feldman, in r²SCAN+rVV10 without spin, by our plane-wave PAW DFT code. That relaxed the cell's atoms again at its volume, to 0.003 eV/Å, and found its force constants by perturbation theory, at 300 eV and Γ. They were interpolated to 4×4×4 wavevectors, with the long-ranged forces of the Born charges. A mode's diffusivity sums its couplings to the others by the heat flux, and we gave that sum's delta function a Gaussian's standard deviation of 0.47 meV, which is four spacings of the lower half of the modes. The modes have Bose–Einstein statistics, and the structure is frozen at every temperature. Anharmonicity, the long free paths of sound waves, any electrons' heat and a film's interfaces are left out.", "known_error": "It usually reads low, and it failed its check on changes. For about 35 chalcogenide glasses and films at room temperature, it gave a median of about 0.75 of the measured value, and 0.6 to 1.15 for eight in ten. Most bulk selenides read about 0.7, as did Ge₂Sb₂Te₅, the best-measured film, while one laboratory's films and two Te-rich glasses mostly read high. It followed the changes among bulk Ge–Ga–Se glasses, but among like tellurides it did worse than assuming none. Other temperatures are unchecked, and many such glasses soften or crystallise below 600 K.", "cautions": ["Some of these results are doubtful; see the notes after them."], "at_300_k_w_per_m_k": 0.164, "along_x_y_and_z_at_300_k_w_per_m_k": [0.192, 0.169, 0.132], "by_temperature_w_per_m_k": {"100 K": 0.147, "150 K": 0.157, "200 K": 0.161, "250 K": 0.163, "300 K": 0.164, "400 K": 0.165, "500 K": 0.166, "600 K": 0.166}, "notes_on_the_results": {"cautions": ["In this cell, some interpolated modes away from Γ are imaginary, and are left out."]}}, "dielectric_response": {"method": "Perturbation theory in r²SCAN+rVV10 by our DFT code, on one shifted k-point, with the ions' part from the harmonic modes at Γ. One soft mode can dominate that part in a cell.", "known_error": "These weren't checked against measurements, and defect levels in a quenched cell's gap can inflate them. In 99 chalcogenide cells the electronic constant was a median 6% above that of a method in VASP, and the static one 9%. In this cell, the program warned that the k-points may be too few for this response.", "electronic_dielectric_constant": 10.1, "static_dielectric_constant": 13.8, "mean_born_charges_e": {"As": 0.33, "Ge": 2.02, "P": -0.25, "Se": -1.4}}, "run_times": ["r²SCAN+rVV10 relaxation, perturbation theory with a field and Allen–Feldman sums in our DFT code (98 atoms): 905 s on 16 vCPUs (AMD EPYC)."]}